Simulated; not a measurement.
{"material": "amorphous Ge₀.₉Al₀.₁O₁.₉₅ on 4H-SiC", "family": "amorphous insulators on GaN and silicon carbide", "design": {"channel": "4H-SiC", "host": "Ge", "guest": "Al", "share": 0.1, "nitrogen": 0}, "what": "one cell of amorphous Ge₀.₉Al₀.₁O₁.₉₅", "formula": "Al4Ge35O76", "method": "Quenched from the melt with the learned potential PET-MAD, which also gave the vibrations, and relaxed with its cell in r²SCAN (our DFT code). The gap with vibrations is from one snapshot, so its difference from the gap at rest is noisy. A gap is at Γ. It passes over one filled level for every 20 anions, and up to as many empty ones that are spread over fewer than ten atoms. The optical permittivity is from r²SCAN in VASP.", "check_against_measurements": {"summary": "Barriers for holes were compared with 18 photoemission values from three groups, mostly of simple oxides on GaN. A change of insulator within one group's values was 0.63 eV off, against 1.03 eV for predicting no change, but among the metal oxides alone it was hardly better than predicting no change. Barriers for electrons failed the same check (1.6 eV off, no better than no change), and oxynitrides, the interface's own dipole and the other properties are unchecked.", "properties": {"barrier for holes": {"bar": "missed, with an error in a change of 0.63 eV, where 0.5 was allowed and predicting no change gives 1.03", "least_change_taken_as_resolved": "0.65 eV"}}, "failed": {"barrier for electrons": "an error in a change of 1.63 eV, against a bar of 0.50 and 1.60 for predicting no change"}}, "caveats": ["The hybrid's gaps of these glasses can miss those of real films by about 2 eV either way. Silica's is 9.9 eV against a measured 8.9 (Afanas'ev and Stesmans, 2000), and MgO's barriers on GaN are 2.3 eV for holes and 0.1 for electrons, against a measured 1.2 and 2.8 (Supardan and colleagues, 2019)."], "caution": "Some of these results are doubtful; see the notes after them.", "quench_ps": 14.1, "partly_crystallised": false, "density_g_cm3": 3.49, "optical_permittivity_zz": 2.556, "gap_ev": {"r2scan": 3.608, "hse06": 4.797, "dielectric_dependent_pbe0": 7.045, "dielectric_dependent_pbe0_with_vibrations": 6.83}, "cations": {"Al": {"anions_around": 4.0, "median_bond_angstrom": 1.731}, "Ge": {"anions_around": 4.057, "median_bond_angstrom": 1.75}}, "largest_force_left_ev_angstrom": 0.034, "structure_from_learned_potential": {"lattice_angstrom": [[12.383, 0.0, 0.0], [0.0, 12.383, 0.0], [0.0, 0.0, 12.383]], "sites_fractional": [["O", 0.6628, 0.3686, 0.5655], ["O", 0.8725, 0.2763, 0.9263], ["O", 0.474, 0.2679, 0.7198], ["O", 0.124, 0.8926, 0.0681], ["Ge", 0.6779, 0.7709, 0.8159], ["O", 0.5667, 0.0232, 0.5666], ["O", 0.6817, 0.1067, 0.2108], ["Ge", 0.5296, 0.8637, 0.2422], ["Ge", 0.7693, 0.5414, 0.3788], ["Ge", 0.8535, 0.823, 0.1816], ["O", 0.9546, 0.1678, 0.3941], ["Ge", 0.2312, 0.1887, 0.0111], ["Ge", 0.7992, 0.5809, 0.1239], ["O", 0.5677, 0.3112, 0.1548], ["Ge", 0.4832, 0.9398, 0.4831], ["O", 0.4753, 0.3679, 0.468], ["Ge", 0.6784, 0.2465, 0.2228], ["Ge", 0.8611, 0.6225, 0.7392], ["Ge", 0.7495, 0.2496, 0.8567], ["Ge", 0.9275, 0.9867, 0.6981], ["O", 0.8387, 0.5652, 0.2563], ["O", 0.0364, 0.8984, 0.6767], ["O", 0.734, 0.8738, 0.8978], ["O", 0.8141, 0.7181, 0.0942], ["Ge", 0.4694, 0.8055, 0.6797], ["Ge", 0.5773, 0.5966, 0.9961], ["O", 0.69, 0.3275, 0.9744], ["O", 0.9706, 0.0877, 0.6132], ["O", 0.6391, 0.4956, 0.362], ["O", 0.8378, 0.9445, 0.112], ["O", 0.3561, 0.6027, 0.1781], ["Al", 0.0246, 0.6432, 0.919], ["O", 0.697, 0.3383, 0.7648], ["O", 0.2445, 0.3794, 0.467], ["O", 0.0817, 0.0342, 0.2428], ["O", 0.2462, 0.31, 0.0817], ["Ge", 0.0684, 0.7719, 0.7257], ["Ge", 0.3728, 0.7225, 0.1018], ["O", 0.1003, 0.5508, 0.8447], ["O", 0.7233, 0.0744, 0.9922], ["O", 0.1497, 0.5172, 0.6079], ["O", 0.9103, 0.0057, 0.8386], ["O", 0.517, 0.9583, 0.3468], ["O", 0.7654, 0.6682, 0.4433], ["Ge", 0.2739, 0.08, 0.5255], ["O", 0.3759, 0.556, 0.5575], ["O", 0.8325, 0.4987, 0.6862], ["O", 0.5797, 0.8525, 0.7542], ["O", 0.6493, 0.6518, 0.8891], ["O", 0.1786, 0.4679, 0.2249], ["O", 0.9761, 0.6799, 0.6747], ["Ge", 0.3103, 0.9978, 0.765], ["Ge", 0.8226, 0.35, 0.0398], ["O", 0.0963, 0.1338, 0.0205], ["O", 0.4556, 0.6795, 0.7368], ["O", 0.5363, 0.4837, 0.7139], ["O", 0.2749, 0.755, 0.0065], ["O", 0.362, 0.183, 0.4898], ["O", 0.6646, 0.5473, 0.0966], ["O", 0.7261, 0.1245, 0.7978], ["Al", 0.1898, 0.8452, 0.9404], ["Ge", 0.2397, 0.5907, 0.2586], ["O", 0.3086, 0.5132, 0.7709], ["Al", 0.608, 0.3767, 0.4282], ["O", 0.4936, 0.2406, 0.9511], ["O", 0.9857, 0.8089, 0.2249], ["O", 0.3444, 0.965, 0.4884], ["O", 0.1861, 0.7193, 0.2282], ["O", 0.2463, 0.0765, 0.6648], ["O", 0.2373, 0.6006, 0.3983], ["O", 0.6899, 0.8697, 0.4921], ["O", 0.0473, 0.6632, 0.0554], ["O", 0.2749, 0.0772, 0.0956], ["Ge", 0.7716, 0.0077, 0.8742], ["Ge", 0.7105, 0.0077, 0.1168], ["Ge", 0.2497, 0.5141, 0.5086], ["Ge", 0.0868, 0.7629, 0.1417], ["O", 0.4926, 0.7008, 0.0308], ["O", 0.3468, 0.3052, 0.2846], ["Ge", 0.4174, 0.5536, 0.6913], ["Ge", 0.8932, 0.1656, 0.5228], ["O", 0.5915, 0.7526, 0.307], ["Ge", 0.0816, 0.1386, 0.3427], ["O", 0.6622, 0.2698, 0.356], ["Ge", 0.706, 0.7802, 0.3876], ["O", 0.1551, 0.0914, 0.4521], ["O", 0.4861, 0.8083, 0.5394], ["O", 0.5077, 0.4716, 0.9739], ["Ge", 0.1827, 0.5702, 0.7358], ["Ge", 0.5526, 0.347, 0.0209], ["O", 0.7593, 0.7195, 0.7143], ["Ge", 0.3595, 0.3076, 0.4267], ["O", 0.1946, 0.712, 0.7032], ["O", 0.803, 0.2953, 0.1667], ["O", 0.8921, 0.6326, 0.876], ["O", 0.2821, 0.2177, 0.8816], ["O", 0.0784, 0.7767, 0.8724], ["O", 0.3544, 0.8789, 0.7081], ["O", 0.1227, 0.2524, 0.2709], ["Ge", 0.4187, 0.2058, 0.8364], ["O", 0.8754, 0.2821, 0.5939], ["O", 0.4256, 0.0678, 0.8119], ["O", 0.4033, 0.8307, 0.1891], ["Ge", 0.2248, 0.3345, 0.2198], ["Ge", 0.5818, 0.3556, 0.684], ["Al", 0.812, 0.4059, 0.584], ["O", 0.7881, 0.9557, 0.6711], ["O", 0.6083, 0.9116, 0.1337], ["O", 0.8423, 0.4548, 0.4569], ["Ge", 0.1385, 0.0324, 0.1145], ["O", 0.8704, 0.4809, 0.0474], ["O", 0.2254, 0.9589, 0.8691], ["O", 0.7876, 0.8539, 0.3001], ["O", 0.7711, 0.0977, 0.4936], ["Ge", 0.7066, 0.9919, 0.5576]]}, "structure_after_r2scan": {"lattice_angstrom": [[12.576, -0.215, -0.131], [-0.215, 12.253, 0.206], [-0.131, 0.206, 11.944]], "sites_fractional": [["O", 0.6623, 0.3688, 0.5769], ["O", 0.8638, 0.2737, 0.9475], ["O", 0.4615, 0.2754, 0.7155], ["O", 0.1248, 0.8936, 0.065], ["Ge", 0.6826, 0.7673, 0.8133], ["O", 0.5754, 0.0223, 0.5635], ["O", 0.6896, 0.1162, 0.1994], ["Ge", 0.5346, 0.87, 0.2322], ["Ge", 0.7803, 0.5416, 0.3795], ["Ge", 0.8497, 0.8365, 0.1758], ["O", 0.9612, 0.179, 0.3898], ["Ge", 0.2212, 0.2, 0.999], ["Ge", 0.8037, 0.5903, 0.1223], ["O", 0.5606, 0.3101, 0.1766], ["Ge", 0.4867, 0.9425, 0.4761], ["O", 0.4764, 0.3814, 0.4578], ["Ge", 0.6773, 0.2508, 0.2382], ["Ge", 0.8578, 0.6158, 0.7413], ["Ge", 0.7424, 0.2237, 0.8816], ["Ge", 0.9459, 0.9785, 0.6943], ["O", 0.8518, 0.5809, 0.2588], ["O", 0.0427, 0.8862, 0.6629], ["O", 0.7384, 0.8739, 0.8948], ["O", 0.8113, 0.7305, 0.0866], ["Ge", 0.4701, 0.8028, 0.6788], ["Ge", 0.577, 0.5958, 0.0062], ["O", 0.6845, 0.3111, 0.0021], ["O", 0.9827, 0.0859, 0.607], ["O", 0.6571, 0.4824, 0.3523], ["O", 0.8357, 0.9612, 0.1017], ["O", 0.3472, 0.6104, 0.1944], ["Al", 0.0249, 0.6372, 0.9274], ["O", 0.672, 0.3178, 0.798], ["O", 0.2473, 0.3666, 0.4707], ["O", 0.0697, 0.038, 0.2342], ["O", 0.2294, 0.3277, 0.0597], ["Ge", 0.0704, 0.7566, 0.7176], ["Ge", 0.373, 0.7235, 0.1029], ["O", 0.0994, 0.542, 0.8612], ["O", 0.7204, 0.0828, 0.9633], ["O", 0.1498, 0.4877, 0.6271], ["O", 0.9264, 0.9918, 0.8382], ["O", 0.5287, 0.9646, 0.3383], ["O", 0.7619, 0.6657, 0.4456], ["Ge", 0.2841, 0.0828, 0.5083], ["O", 0.3677, 0.5467, 0.5688], ["O", 0.8232, 0.4856, 0.7043], ["O", 0.5879, 0.8492, 0.7446], ["O", 0.6495, 0.6501, 0.8945], ["O", 0.162, 0.4803, 0.2136], ["O", 0.9722, 0.6669, 0.668], ["Ge", 0.3175, 0.9975, 0.7608], ["Ge", 0.8169, 0.3542, 0.0547], ["O", 0.0907, 0.134, 0.9999], ["O", 0.4511, 0.6776, 0.746], ["O", 0.5383, 0.4864, 0.7224], ["O", 0.2748, 0.7527, 0.0041], ["O", 0.3723, 0.1823, 0.4551], ["O", 0.6685, 0.5512, 0.1091], ["O", 0.7603, 0.1296, 0.7739], ["Al", 0.1899, 0.8437, 0.9381], ["Ge", 0.2268, 0.5972, 0.2661], ["O", 0.3106, 0.5072, 0.794], ["Al", 0.6095, 0.3727, 0.4329], ["O", 0.482, 0.2394, 0.9633], ["O", 0.9794, 0.8228, 0.2256], ["O", 0.3509, 0.9665, 0.4768], ["O", 0.1781, 0.7291, 0.241], ["O", 0.2636, 0.0816, 0.653], ["O", 0.2186, 0.592, 0.4107], ["O", 0.691, 0.8598, 0.4995], ["O", 0.0387, 0.6639, 0.0681], ["O", 0.2645, 0.0927, 0.0964], ["Ge", 0.7844, 0.0008, 0.8415], ["Ge", 0.7108, 0.0208, 0.1016], ["Ge", 0.2427, 0.4984, 0.5204], ["Ge", 0.0785, 0.7695, 0.1501], ["O", 0.4916, 0.6964, 0.0375], ["O", 0.3399, 0.3366, 0.2663], ["Ge", 0.4159, 0.5471, 0.706], ["Ge", 0.8978, 0.1643, 0.5194], ["O", 0.5912, 0.7548, 0.3001], ["Ge", 0.0808, 0.1425, 0.3344], ["O", 0.6574, 0.2546, 0.378], ["Ge", 0.7049, 0.779, 0.3861], ["O", 0.1607, 0.0902, 0.4417], ["O", 0.482, 0.8071, 0.5331], ["O", 0.5094, 0.4688, 0.9824], ["Ge", 0.1845, 0.5553, 0.7515], ["Ge", 0.5502, 0.3423, 0.0345], ["O", 0.76, 0.7133, 0.7113], ["Ge", 0.3626, 0.318, 0.4116], ["O", 0.1922, 0.6957, 0.6983], ["O", 0.7992, 0.3176, 0.1954], ["O", 0.8946, 0.6343, 0.8799], ["O", 0.278, 0.2216, 0.8673], ["O", 0.0822, 0.7686, 0.8688], ["O", 0.3614, 0.8776, 0.7101], ["O", 0.1209, 0.2565, 0.2541], ["Ge", 0.4141, 0.2085, 0.8384], ["O", 0.8702, 0.274, 0.5953], ["O", 0.4272, 0.0692, 0.8206], ["O", 0.4069, 0.8388, 0.1813], ["Ge", 0.2148, 0.3511, 0.2024], ["Ge", 0.5801, 0.3565, 0.6967], ["Al", 0.8118, 0.3992, 0.5926], ["O", 0.7978, 0.9524, 0.6772], ["O", 0.6087, 0.9216, 0.1172], ["O", 0.8531, 0.4615, 0.4688], ["Ge", 0.1315, 0.0371, 0.1056], ["O", 0.8661, 0.4881, 0.0469], ["O", 0.2249, 0.9584, 0.8602], ["O", 0.7839, 0.8616, 0.297], ["O", 0.7857, 0.0819, 0.482], ["Ge", 0.7105, 0.9861, 0.5568]]}, "notes_on_the_results": {"known_limit": "Against 12 measured cases on GaN and SiC, ten of this method's conduction edges were within about 0.8 eV, as often high as low. MgO's was about 3 eV too low, and that of an oxide of Al and Ti 1.5 eV too high. So a change in the barrier for electrons between insulators was no better than predicting none. "}, "run_times": ["r²SCAN and HSE06 on the channel's crystal in our DFT code (8 atoms): 8 s on 16 vCPUs (Intel Xeon).", "melt, quench and vibrations of the glass with PET-MAD, 6 runs (115 atoms): 907 to 3,920 s each on 4 vCPUs (AMD EPYC, Intel Xeon).", "r²SCAN relaxation of the glass in our DFT code, 6 runs (115 atoms): 128 to 476 s each on 16 vCPUs (AMD EPYC, Intel Xeon).", "levels of the glass in our DFT code, once with HSE06 and twice with dielectric-dependent PBE0, 6 runs (115 atoms): 392 to 1,211 s each on 16 vCPUs (AMD EPYC).", "melt and quench of the insulator on the channel with PET-MAD, 10 runs (289 atoms): 684 to 1,157 s each on 16 vCPUs (AMD EPYC, Intel Xeon).", "r²SCAN relaxation of the stack in our DFT code, 10 runs (385 atoms): 258 to 454 s each on 16 vCPUs (AMD EPYC, Intel Xeon)."]}